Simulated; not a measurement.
{"formula": "Y4AsP2S", "space_group": "P2/m", "property": "electron–phonon coupling and superconductivity", "method": {"name": "Harmonic phonons and their coupling to the electrons by linear response in r²SCAN, without spin–orbit coupling, and then the isotropic Eliashberg equations, with an assumed μ* of 0.13, the conventional value (arXiv:cond-mat/9604124), which we take at the phonons' root mean square energy", "program": "dft", "known_error": "In our tests on 39 superconductors it gave 0.3 to 5.5 times the measured transition temperature, and typically 1.3 times, on 20 its λ was typically 1.5 times the value inferred from experiment, and a few metals that hardly superconduct, or don't, got transitions of up to 12 K."}, "notes": ["The mesh of phonons stands for a supercell 11 Å wide. The electrons' smearing of 0.4 eV, with which the phonons were calculated, can hide a weak charge-density wave. For the sums over the Fermi surface, the phonons and their coupling were interpolated onto a much denser mesh.", "A transition temperature of zero means that none was found down to 0.1 K."], "caution": "Some of these results are doubtful; see the notes after them.", "structure": {"cell": {"a": 6.948, "b": 4.02, "c": 6.964, "beta": 109.42}, "sites": [["Y", "2m", 0.2465, 0, 0.7419], ["Y", "2n", 0.2519, 0.5, 0.2568], ["As", "1a", 0, 0, 0], ["P", "1f", 0, 0.5, 0.5], ["P", "1g", 0.5, 0, 0.5], ["S", "1e", 0.5, 0.5, 0]], "relaxed_in": "r²SCAN", "starting_structure": "a calculated one from the Alexandria database"}, "values": {"electron_phonon_coupling_lambda": 0.19, "lambda_by_the_element_that_moves": {"Y": 0.1, "As": 0.02, "P": 0.05, "S": 0.03}, "three_lowest_branches_share_of_lambda_percent": 10, "most_strongly_coupled_share_of_the_zone_that_gives_half_of_lambda_percent": 38, "superconducting_temperature_K": 0.0, "superconducting_temperature_at_other_mu_star_K": {"0.10": 0, "0.16": 0}, "superconducting_temperature_anisotropic_K": 0.0, "sommerfeld_coefficient_with_phonon_enhancement_mJ_per_K2_per_mol_of_formula_units": 4.6, "states_of_both_spins_at_fermi_level_per_eV_per_atom": 0.21, "plasma_energy_eV": 4.0, "root_mean_square_fermi_speed_1e6_m_per_s": 0.82, "coupling_weighted_logarithmic_mean_phonon_energy_meV": 22, "coupling_weighted_root_mean_square_phonon_energy_meV": 26, "lambda_times_mean_square_phonon_energy_meV2": 120, "phonon_energy_below_which_half_of_lambda_lies_meV": 23, "highest_phonon_energy_meV": 39}, "ground_state": {"method": "r²SCAN", "program": "dft", "energy_above_hull_meV_per_atom": 6, "magnetic_order": "none"}, "notes_on_the_results": {"notes": ["With an eighth of the points on the mesh for the Fermi surface, λ comes out within 1%. The full mesh's density of states is within 3% of the converged one. The phonons' own mesh wasn't refined. The phonons were calculated directly at none of the wavevectors that would double the primitive cell, so an instability there could be missed."]}, "run_times": {"this_property": ["r²SCAN single point (8 atoms, 54 k-points): 8 s on 4 vCPUs (Intel Xeon).", "r²SCAN single point (8 atoms, 432 k-points): 17 s on 16 vCPUs (Intel Xeon).", "r²SCAN relaxation (8 atoms, 224 k-points, 2 steps): 9 s on 16 vCPUs (Intel Xeon).", "r²SCAN DFPT electron–phonon coupling with its ground state, Boltzmann resistivity and Eliashberg equations (8 atoms, 243 k-points, 9-point q-mesh, 4,608-point fine k- and q-mesh): 20 min on 60 vCPUs (Intel Xeon).", "Together these used 20 vCPU-hours."]}}